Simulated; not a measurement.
{"material": "amorphous Al₀.₆La₀.₄O₀.₉₁N₀.₃₉ on GaN", "family": "amorphous insulators on GaN and silicon carbide", "design": {"channel": "GaN", "host": "Al", "guest": "La", "share": 0.4, "nitrogen": 0.3}, "what": "one cell of amorphous Al₀.₆La₀.₄O₀.₉₁N₀.₃₉", "formula": "Al30La20N20O45", "method": "Quenched from the melt with the learned potential PET-MAD, which also gave the vibrations, and relaxed with its cell in r²SCAN (our DFT code). The gap with vibrations is from one snapshot, so its difference from the gap at rest is noisy. A gap is at Γ. It passes over one filled level for every 20 anions, and up to as many empty ones that are spread over fewer than ten atoms. The optical permittivity is from r²SCAN in VASP.", "check_against_measurements": {"summary": "Barriers for holes were compared with 18 photoemission values from three groups, mostly of simple oxides on GaN. A change of insulator within one group's values was 0.63 eV off, against 1.03 eV for predicting no change, but among the metal oxides alone it was hardly better than predicting no change. Barriers for electrons failed the same check (1.6 eV off, no better than no change), and oxynitrides, the interface's own dipole and the other properties are unchecked.", "properties": {"barrier for holes": {"bar": "missed, with an error in a change of 0.63 eV, where 0.5 was allowed and predicting no change gives 1.03", "least_change_taken_as_resolved": "0.65 eV"}}, "failed": {"barrier for electrons": "an error in a change of 1.63 eV, against a bar of 0.50 and 1.60 for predicting no change"}}, "known_limit": "Against 12 measured cases on GaN and SiC, ten of this method's conduction edges were within about 0.8 eV, as often high as low. MgO's was about 3 eV too low, and that of an oxide of Al and Ti 1.5 eV too high. So a change in the barrier for electrons between insulators was no better than predicting none.", "caveats": ["By our own rule, a cell is partly crystallised if its cations' strongest Bragg peak is over half a perfect crystal's. Glassy ones have 0.15 to 0.4 of it, and some lie between.", "The hybrid's gaps of these glasses can miss those of real films by about 2 eV either way. Silica's is 9.9 eV against a measured 8.9 (Afanas'ev and Stesmans, 2000), and MgO's barriers on GaN are 2.3 eV for holes and 0.1 for electrons, against a measured 1.2 and 2.8 (Supardan and colleagues, 2019)."], "quench_ps": 13.8, "partly_crystallised": false, "density_g_cm3": 4.474, "optical_permittivity_zz": 3.908, "gap_ev": {"r2scan": 2.883, "hse06": 3.67, "dielectric_dependent_pbe0": 4.445, "dielectric_dependent_pbe0_with_vibrations": 4.294}, "cations": {"Al": {"anions_around": 4.0, "median_bond_angstrom": 1.813}, "La": {"anions_around": 6.6, "median_bond_angstrom": 2.533}}, "largest_force_left_ev_angstrom": 0.046, "structure_from_learned_potential": {"lattice_angstrom": [[11.987, 0.0, 0.0], [0.0, 11.987, 0.0], [0.0, 0.0, 11.987]], "sites_fractional": [["N", 0.2259, 0.1237, 0.7009], ["Al", 0.7581, 0.1366, 0.4196], ["N", 0.4229, 0.554, 0.3221], ["N", 0.0391, 0.0524, 0.1783], ["Al", 0.1638, 0.7138, 0.2882], ["O", 0.1712, 0.1354, 0.9902], ["La", 0.897, 0.9297, 0.9911], ["La", 0.257, 0.2701, 0.8669], ["Al", 0.7141, 0.6759, 0.9601], ["La", 0.7221, 0.5474, 0.6748], ["O", 0.7519, 0.2843, 0.1024], ["Al", 0.5, 0.5717, 0.9318], ["O", 0.1875, 0.8593, 0.2829], ["La", 0.1254, 0.2012, 0.3639], ["O", 0.6887, 0.0381, 0.5097], ["La", 0.3983, 0.437, 0.1515], ["Al", 0.1192, 0.9222, 0.1633], ["Al", 0.3666, 0.1701, 0.6333], ["N", 0.9303, 0.9027, 0.5577], ["La", 0.7421, 0.848, 0.5326], ["N", 0.2877, 0.2215, 0.503], ["N", 0.454, 0.2547, 0.7347], ["La", 0.8019, 0.5259, 0.4034], ["O", 0.7663, 0.7939, 0.0259], ["O", 0.3235, 0.7865, 0.8211], ["La", 0.33, 0.9256, 0.6659], ["O", 0.6959, 0.1486, 0.8327], ["N", 0.7256, 0.5384, 0.0503], ["La", 0.9937, 0.5273, 0.8378], ["N", 0.8626, 0.4306, 0.6128], ["O", 0.8527, 0.4664, 0.2163], ["Al", 0.3596, 0.3031, 0.3959], ["N", 0.0193, 0.8129, 0.1206], ["O", 0.1775, 0.6354, 0.1644], ["O", 0.2873, 0.5764, 0.7568], ["O", 0.8887, 0.1775, 0.7077], ["O", 0.4879, 0.9151, 0.1517], ["Al", 0.5711, 0.2844, 0.3276], ["La", 0.4467, 0.7225, 0.4373], ["N", 0.0406, 0.2812, 0.5463], ["La", 0.5598, 0.2669, 0.9245], ["Al", 0.0815, 0.688, 0.0586], ["Al", 0.8995, 0.0299, 0.2363], ["N", 0.5008, 0.3424, 0.4599], ["Al", 0.0436, 0.1529, 0.0627], ["Al", 0.8907, 0.2773, 0.6015], ["La", 0.0602, 0.4615, 0.2237], ["O", 0.8971, 0.0973, 0.3743], ["O", 0.831, 0.6743, 0.5318], ["O", 0.3618, 0.6007, 0.981], ["N", 0.921, 0.1504, 0.9669], ["Al", 0.0056, 0.4396, 0.5496], ["O", 0.234, 0.9278, 0.0734], ["O", 0.6676, 0.4062, 0.8146], ["Al", 0.2195, 0.0038, 0.9464], ["Al", 0.2407, 0.5721, 0.9037], ["O", 0.8794, 0.3922, 0.9324], ["O", 0.3396, 0.9051, 0.4628], ["O", 0.978, 0.583, 0.0713], ["O", 0.0103, 0.2895, 0.1213], ["Al", 0.9393, 0.7739, 0.246], ["Al", 0.2134, 0.5046, 0.6497], ["O", 0.4356, 0.7557, 0.6291], ["Al", 0.9675, 0.9731, 0.4344], ["Al", 0.2358, 0.9623, 0.3778], ["N", 0.7981, 0.6094, 0.8449], ["N", 0.7785, 0.0185, 0.1493], ["N", 0.2374, 0.3894, 0.324], ["O", 0.9059, 0.8986, 0.3172], ["La", 0.0343, 0.7173, 0.5388], ["O", 0.1094, 0.0117, 0.4399], ["La", 0.6672, 0.8536, 0.1932], ["O", 0.2287, 0.3643, 0.6908], ["Al", 0.2893, 0.522, 0.3928], ["Al", 0.8414, 0.1272, 0.8372], ["N", 0.6548, 0.1592, 0.3098], ["La", 0.4005, 0.8236, 0.0123], ["La", 0.0276, 0.0098, 0.6962], ["O", 0.6033, 0.5609, 0.4958], ["O", 0.5687, 0.1468, 0.0791], ["Al", 0.538, 0.4809, 0.3892], ["O", 0.0249, 0.6978, 0.3347], ["Al", 0.8448, 0.5889, 0.1295], ["Al", 0.691, 0.1451, 0.1581], ["O", 0.8736, 0.9818, 0.8101], ["Al", 0.7571, 0.4715, 0.9123], ["N", 0.6274, 0.4201, 0.278], ["Al", 0.7174, 0.4221, 0.1585], ["O", 0.3731, 0.2731, 0.0214], ["O", 0.4329, 0.2603, 0.2661], ["N", 0.5969, 0.8476, 0.3908], ["O", 0.9897, 0.4759, 0.4063], ["Al", 0.1761, 0.2484, 0.6103], ["O", 0.4648, 0.0607, 0.6005], ["O", 0.5226, 0.4468, 0.0021], ["Al", 0.3957, 0.6787, 0.7443], ["O", 0.5665, 0.7, 0.966], ["O", 0.7747, 0.2423, 0.5164], ["O", 0.2832, 0.0748, 0.2989], ["N", 0.0729, 0.5479, 0.6374], ["La", 0.6385, 0.1694, 0.6552], ["O", 0.3126, 0.5106, 0.5406], ["N", 0.1284, 0.6786, 0.9125], ["Al", 0.1683, 0.7925, 0.8213], ["O", 0.1454, 0.8212, 0.6775], ["O", 0.1721, 0.4449, 0.9191], ["Al", 0.8864, 0.285, 0.0306], ["O", 0.2308, 0.6592, 0.4031], ["O", 0.8179, 0.6924, 0.2325], ["O", 0.1223, 0.9264, 0.8692], ["La", 0.3867, 0.1064, 0.1258], ["O", 0.5031, 0.5839, 0.7824], ["La", 0.5091, 0.0183, 0.4063], ["La", 0.4558, 0.4225, 0.6432], ["O", 0.3626, 0.0019, 0.9184]]}, "structure_after_r2scan": {"lattice_angstrom": [[12.009, 0.185, -0.087], [0.185, 12.093, -0.358], [-0.087, -0.358, 11.738]], "sites_fractional": [["N", 0.2224, 0.1247, 0.6955], ["Al", 0.7616, 0.1437, 0.4237], ["N", 0.4147, 0.5568, 0.3246], ["N", 0.0406, 0.0483, 0.1749], ["Al", 0.1637, 0.7088, 0.2861], ["O", 0.1747, 0.1338, 0.9969], ["La", 0.8997, 0.9236, 0.9782], ["La", 0.2562, 0.2669, 0.8741], ["Al", 0.7146, 0.6715, 0.9551], ["La", 0.7243, 0.5428, 0.6586], ["O", 0.7469, 0.2802, 0.0937], ["Al", 0.5046, 0.5795, 0.944], ["O", 0.19, 0.8517, 0.2823], ["La", 0.1272, 0.196, 0.3591], ["O", 0.6948, 0.0518, 0.5151], ["La", 0.3644, 0.4516, 0.1355], ["Al", 0.1229, 0.9164, 0.1608], ["Al", 0.3626, 0.1712, 0.6353], ["N", 0.9349, 0.9013, 0.5506], ["La", 0.7519, 0.8682, 0.5668], ["N", 0.2897, 0.2326, 0.5097], ["N", 0.4396, 0.2593, 0.7479], ["La", 0.7868, 0.5724, 0.3794], ["O", 0.7761, 0.7885, 0.0169], ["O", 0.319, 0.782, 0.825], ["La", 0.3405, 0.9301, 0.682], ["O", 0.6985, 0.1498, 0.8267], ["N", 0.7173, 0.5323, 0.0376], ["La", 0.9847, 0.5149, 0.8231], ["N", 0.8817, 0.4276, 0.6536], ["O", 0.847, 0.4676, 0.2051], ["Al", 0.3589, 0.3102, 0.4034], ["N", 0.0257, 0.8076, 0.111], ["O", 0.1794, 0.6224, 0.1606], ["O", 0.297, 0.5671, 0.7609], ["O", 0.902, 0.1714, 0.7062], ["O", 0.4914, 0.9255, 0.1664], ["Al", 0.5714, 0.2862, 0.3286], ["La", 0.4586, 0.7285, 0.4379], ["N", 0.0385, 0.2848, 0.5367], ["La", 0.5557, 0.2658, 0.9346], ["Al", 0.0824, 0.6754, 0.0516], ["Al", 0.9017, 0.0301, 0.2316], ["N", 0.5037, 0.3546, 0.4654], ["Al", 0.0427, 0.148, 0.0628], ["Al", 0.8992, 0.2777, 0.6107], ["La", 0.054, 0.4625, 0.2338], ["O", 0.8983, 0.0963, 0.3761], ["O", 0.8261, 0.6807, 0.5456], ["O", 0.3673, 0.6236, 0.9894], ["N", 0.9238, 0.1416, 0.9605], ["Al", 0.9973, 0.4433, 0.5509], ["O", 0.2397, 0.9277, 0.0744], ["O", 0.656, 0.3953, 0.7932], ["Al", 0.2183, 0.9998, 0.9485], ["Al", 0.25, 0.5752, 0.9092], ["O", 0.8723, 0.38, 0.9247], ["O", 0.3461, 0.9063, 0.4665], ["O", 0.9783, 0.5754, 0.0613], ["O", 0.0057, 0.2862, 0.1232], ["Al", 0.9411, 0.7724, 0.2306], ["Al", 0.2093, 0.5019, 0.6532], ["O", 0.4367, 0.7523, 0.6353], ["Al", 0.9691, 0.9717, 0.4293], ["Al", 0.2382, 0.9579, 0.3822], ["N", 0.7924, 0.5971, 0.8366], ["N", 0.782, 0.0173, 0.1398], ["N", 0.2328, 0.3923, 0.3241], ["O", 0.9113, 0.8998, 0.3044], ["La", 0.0369, 0.7118, 0.5337], ["O", 0.1098, 0.0104, 0.4429], ["La", 0.6743, 0.8607, 0.1907], ["O", 0.2006, 0.3694, 0.7089], ["Al", 0.2864, 0.525, 0.3985], ["Al", 0.8425, 0.1189, 0.8278], ["N", 0.6596, 0.1613, 0.3098], ["La", 0.4063, 0.8282, 0.0157], ["La", 0.0383, 0.0065, 0.6925], ["O", 0.608, 0.5778, 0.4795], ["O", 0.569, 0.1397, 0.075], ["Al", 0.5344, 0.4837, 0.3858], ["O", 0.0214, 0.6919, 0.3203], ["Al", 0.8439, 0.5792, 0.113], ["Al", 0.6927, 0.1438, 0.1545], ["O", 0.8658, 0.9728, 0.7923], ["Al", 0.7507, 0.4594, 0.8944], ["N", 0.6244, 0.4172, 0.2743], ["Al", 0.7107, 0.4207, 0.1517], ["O", 0.3767, 0.2702, 0.0297], ["O", 0.4322, 0.247, 0.2798], ["N", 0.6112, 0.8482, 0.3967], ["O", 0.9654, 0.4907, 0.4139], ["Al", 0.1707, 0.2524, 0.6121], ["O", 0.467, 0.0644, 0.6063], ["O", 0.5095, 0.4506, 0.0016], ["Al", 0.3959, 0.676, 0.7464], ["O", 0.5714, 0.7074, 0.9809], ["O", 0.7775, 0.2535, 0.5252], ["O", 0.2796, 0.0671, 0.3034], ["N", 0.0717, 0.554, 0.6355], ["La", 0.6378, 0.193, 0.6559], ["O", 0.3085, 0.5, 0.5451], ["N", 0.1273, 0.6705, 0.9027], ["Al", 0.1664, 0.7868, 0.8194], ["O", 0.1489, 0.8205, 0.6745], ["O", 0.2186, 0.448, 0.9605], ["Al", 0.883, 0.2791, 0.0252], ["O", 0.2175, 0.6575, 0.4108], ["O", 0.8186, 0.6929, 0.2177], ["O", 0.1161, 0.9226, 0.8737], ["La", 0.3882, 0.11, 0.1344], ["O", 0.5081, 0.5903, 0.7916], ["La", 0.5139, 0.0171, 0.4075], ["La", 0.4545, 0.4218, 0.6623], ["O", 0.3564, 0.9948, 0.9033]]}, "run_times": ["r²SCAN and HSE06 on the channel's crystal in our DFT code (4 atoms): 11 s on 16 vCPUs (Intel Xeon).", "melt, quench and vibrations of the glass with PET-MAD, 6 runs (115 atoms): 1,053 to 2,786 s each on 4 vCPUs (AMD EPYC, Intel Xeon).", "r²SCAN relaxation of the glass in our DFT code, 6 runs (115 atoms): 162 to 498 s each on 16 vCPUs (AMD EPYC, Intel Xeon).", "levels of the glass in our DFT code, once with HSE06 and twice with dielectric-dependent PBE0, 6 runs (115 atoms): 382 to 1,096 s each on 16 vCPUs (AMD EPYC, Intel Xeon).", "melt and quench of the insulator on the channel with PET-MAD, 10 runs (291 atoms): 947 to 2,076 s each on 16 vCPUs (AMD EPYC).", "r²SCAN relaxation of the stack in our DFT code, 10 runs (381 atoms): 476 to 1,132 s each on 16 vCPUs (Intel Xeon)."]}